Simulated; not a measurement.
{"formula": "ZrPd5Pt6", "space_group": "Immm", "property": "electric field gradients and quadrupole couplings", "method": {"name": "r²SCAN", "program": "our DFT code", "known_error": "These runs use's own PAW data, which differ from the ground state's."}, "notes": ["The gradients are for atoms at rest. Vzz is the tensor's principal value of largest size. A coupling is the size of eQVzz/h, for the isotope's tabulated quadrupole moment Q (Stone, IAEA, INDC(NDS)-0833, 2021). A site's number counts its element's sites in the structure's order.", "Spin–orbit coupling is left out, which can move the gradients at and beside Pt. In our tests it moved some heavy elements' by next to nothing, and Bi's in Bi₂Se₃ by over half."], "caution": "Some of these results are doubtful; see the notes after them.", "values": {"sites": {"Zr": {"Vzz_1e21_V_per_m2": -2.25, "asymmetry": 0.63, "isotope": "91Zr", "quadrupole_coupling_size_MHz": 9.59, "highest_NQR_line_MHz": 2.7}, "Pd1": {"Vzz_1e21_V_per_m2": 3.1, "asymmetry": 0.38, "isotope": "105Pd", "quadrupole_coupling_size_MHz": 49.5, "highest_NQR_line_MHz": 14.5}, "Pd2": {"Vzz_1e21_V_per_m2": 2.29, "asymmetry": 0.5, "isotope": "105Pd", "quadrupole_coupling_size_MHz": 36.5, "highest_NQR_line_MHz": 10.5}, "Pd3": {"Vzz_1e21_V_per_m2": -3.15, "asymmetry": 0.45, "isotope": "105Pd", "quadrupole_coupling_size_MHz": 50.3, "highest_NQR_line_MHz": 14.5}, "Pt1": {"Vzz_1e21_V_per_m2": -3.32, "asymmetry": 0.78, "Vzz_axis": "along c"}, "Pt2": {"Vzz_1e21_V_per_m2": 4.6, "asymmetry": 0.07, "Vzz_axis": "along its bonds to Pd and Zr"}}}, "structure": {"cell": {"a": 3.932, "b": 8.005, "c": 11.801}, "sites": [["Zr", "2a", 0, 0, 0], ["Pd", "2d", 0.5, 0, 0.5], ["Pd", "4i", 0, 0, 0.335], ["Pd", "4j", 0.5, 0, 0.1665], ["Pt", "4h", 0, 0.251, 0.5], ["Pt", "8l", 0, 0.2495, 0.1669]], "relaxed_in": "r²SCAN", "starting_structure": "a calculated one from the Alexandria database"}, "ground_state": {"method": "r²SCAN", "program": "our DFT code", "energy_above_hull_meV_per_atom": 11, "magnetic_order": "none"}, "notes_on_the_results": {"notes": ["At Pt1, a coarser mesh of k-points changes the gradient by 5%.", "By Löwdin's projections in our DFT code, Pt1's d orbitals hold 8.98 electrons, and dxy + dx²−y² − (dxz + dyz)/2 − dz² is +0.04, with z along the axis of Vzz; Pt2's d orbitals hold 8.99 electrons, and dxy + dx²−y² − (dxz + dyz)/2 − dz² is +0.01, with z along the axis of Vzz. These counts move charge from anions to cations, so they compare only between sites with like neighbours, and to about 0.03 electron. A positive imbalance makes Vzz more positive, but uneven p orbitals, which aren't counted, often outweigh it.", "The gradient at Pd1, Pd2, Pd3, Pt1 and Pt2 is what is left of large parts that cancel. In our repeats of gradients over 0.3 × 10²¹ V/m² that passed our other checks, our DFT code's and VASP's sizes differed by over a quarter at 3 of 36 sites of Pd.", "At Zr, Pd1, Pd2 and Pd3, a coarser mesh of k-points may change the gradient by up to a quarter, or by 0.04 × 10²¹ V/m² where it is small.", "We haven't compared a gradient at Pt1 and Pt2 with measurement, so the known error doesn't cover it."]}, "run_times": {"this_property": ["Our DFT code, r²SCAN single point with electric field gradients (12 atoms, 1,080 k-points): 96 s on 4 vCPUs (Intel Xeon).", "Our DFT code, r²SCAN single point with electric field gradients on a coarser k-mesh as a check (12 atoms, 540 k-points): 67 s on 4 vCPUs (Intel Xeon).", "Our DFT code, r²SCAN single point (12 atoms, 540 k-points): 20 s on 16 vCPUs (AMD EPYC).", "Together these used 16 vCPU-minutes."]}}